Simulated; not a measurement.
{"fragment": "Al(CH3CH(CH2)CH3)3Br", "formula": "AlC12H27Br", "abbreviations": {"CH3CH(CH2)CH3": "isobutyl, C4H9"}, "face": "D0₂₃-ZrAl₃(110)", "about": "Part of a network of reactions for the thermal atomic layer deposition of ZrAl3 on itself. The slab was cut from the crystal at rev-vdW-DF2's lattice (a = 4.007, c = 17.296 Å), and is 8.6 Å thick, with its lowest 57% of atoms held and Al outermost. In rev-vdW-DF2 it had the lowest surface energy of 26 endings of 5 low-index faces that aren't polar, each in its smallest cell, at chemical potentials midway between those of the film's equilibria with its two neighbouring solids. In rev-vdW-DF2's tests of this slab with Cl, CO and an adatom, a finer k-mesh than the energies' moved an energy of adsorption by up to 0.03 eV (1.9%), a wider cell (where the site was the same) by 0.01 eV (0.7%), and more held layers by 0.05 eV (3.6%), where the percentages are of those energies' mean size. The film is taken to be this form of the crystal, though it may grow in another, or be amorphous.", "method": "Plane-wave PAW DFT. rev-vdW-DF2 made the structures and vibrations, from starts that learned potentials proposed, and r²SCAN+rVV10, optB88-vdW and RPBE are single points on those structures. optB88-vdW is close kin to rev-vdW-DF2, so their agreement shows little, and RPBE has no dispersion, so it binds large fragments too weakly. A star marks what is adsorbed. Each fragment is alone in its cell on a clean face, where a film that grows is crowded and rough. Energies are electronic, with no zero-point energy unless they say so. The slab is Al110Zr30, with its lowest 80 atoms held, in a cell of 2.45 nm² by 27.5 Å, with a dipole correction. Its k-mesh is 2×2 shifted for structures and 2×2 shifted for energies, which are extrapolated from a Gaussian smearing of 0.2 eV. Each energy had a search for lower electronic states. rev-vdW-DF2's also tested for a magnet, and the other methods have spin only where it found one. Free molecules and solids were relaxed in rev-vdW-DF2 too, in cells and meshes of their own, and each method has one cutoff for them and the slab. Atoms count as bonded within 1.22 times the sum of their covalent radii plus 0.1 Å, and hollows of different stacking aren't told apart. Wavenumbers are with the slab held still, so by the reduced mass the stretch of a bond to one of its atoms is too low, by up to about half where that atom is much the lighter.", "search": "The learned potential PET-MAD relaxed 112 starts, which were made by docking it at random sites. It then tried 96 changes to the lowest. Another learned potential relaxed 144 more starts. DFT relaxed 4 of the proposed structures.", "known_errors": ["Against 9 binding energies of H, O and small molecules on Ru, Rh and Ir, derived from measurements, the mean absolute error was 0.33 eV (29% of the mean size) in rev-vdW-DF2, 0.49 (43%) in r²SCAN+rVV10, 0.33 (29%) in optB88-vdW and 0.29 (25%) in RPBE. In rev-vdW-DF2, all of them were too strong. RPBE's error is mostly that of NH₃ and two alkanes, which it binds too weakly or not at all. In rev-vdW-DF2, 7 differences between them of over 0.2 eV (0.61 on average) were 25% off, and 100% had the right sign. So rev-vdW-DF2 missed our pass mark (0.2 eV and 25%, with differences under 50% off and 85% right in sign). Trends between faces are barely tested. No measured case had a halogen, a precursor or a large ligand, or was on Mo or a compound.", "In all 26 whole reactions that were checked against tabulated enthalpies (of metal halides, carbonyls and RuO₄), all four methods put the way from the gaseous precursor to the film too far uphill, by a mean 1.6 to 1.9 eV a molecule (47% to 57% of the mean size). Their spread doesn't show this error, and how it's shared among the steps is unknown.", "A random 75 early fragments were searched again, about three times as hard and from another seed. In rev-vdW-DF2 that found a state over 0.1 eV lower (3% of a mean formation energy) in 6 of them, by at most 0.8 eV. The larger ones among them had had about 50 to 65 starts on PET-MAD, where later ones have 112."], "first_starts_that_became_something_else_on_PET-MAD": {"Al(CH3CH(CH2)CH3)3* + Br*": 12, "Al(CH3CH(CH2)CH3)2Br* + CH3CH(CH2)CH3*": 8, "Al(CH3CH(CH2)CH3)2* + CH3CH(CH2)CH3* + Br*": 5, "Al(CH3CH(CH2)CH3)Br* + 2 CH3CH(CH2)CH3*": 1}, "formation_energy_eV": {"reaction": "Al(solid) + HBr(g) + 12 CH4(g) → Al(CH3CH(CH2)CH3)3Br* + 11 H2(g)", "rev-vdW-DF2": 4.89, "r²SCAN+rVV10": 5.72, "optB88-vdW": 4.39, "RPBE": 8.49, "range": "4.10 eV, 70% of their mean size (1.33 eV without RPBE)", "signs": "agree"}, "in_rev-vdW-DF2": {"bonded": "Br to 1 Al", "bonds_to_the_slab_Å": {"Br2–Al(s)": [2.5]}, "own_bonds_Å": {"Al1–Br2": 2.61, "Al1–C3": 1.99, "C3–C6": 1.54, "C6–C8": 1.53, "C6–C12": 1.53, "Al1–C16": 1.99, "C16–C19": 1.55, "C19–C21": 1.53, "C19–C25": 1.53, "Al1–C29": 2.05, "C29–C32": 1.53, "C32–C34": 1.53, "C32–C38": 1.53}, "bader_charge_e": -0.95, "bader_charges_e": {"Al1": 2.24, "Br2": -0.81, "C3": -0.66, "C6": 0.09, "C8": 0.03, "C12": 0.02, "C16": -0.66, "C19": 0.08, "C21": 0.02, "C25": 0.02, "C29": -0.68, "C32": 0.08, "C34": 0.02, "C38": 0.02}, "work_function_eV": {"clean": 4.21, "with_it": 4.33}, "largest_move_of_a_slab_atom_Å": 0.11, "poses_and_their_eV_above_it_on_the_structures_mesh": [["Br to 1 Al", 0.0], ["Br to 1 Al", 0.02]], "structure_Å": "Al1 0.00 0.00 4.03; Br2 -1.65 1.35 2.52; C3 0.58 1.37 5.35; H4 -0.06 1.22 6.25; H5 1.60 1.10 5.69; C6 0.56 2.86 4.97; H7 -0.47 3.12 4.67; C8 0.93 3.75 6.17; H9 1.95 3.53 6.50; H10 0.87 4.82 5.91; H11 0.25 3.56 7.02; C12 1.47 3.17 3.79; H13 1.19 2.61 2.89; H14 2.52 2.93 4.03; H15 1.43 4.24 3.53; C16 -1.29 -1.42 4.55; H17 -0.88 -2.06 5.36; H18 -2.12 -0.86 5.01; C19 -1.85 -2.32 3.42; H20 -1.87 -1.75 2.47; C21 -3.29 -2.77 3.70; H22 -3.96 -1.90 3.82; H23 -3.69 -3.40 2.89; H24 -3.34 -3.35 4.64; C25 -0.97 -3.55 3.19; H26 -0.89 -4.15 4.11; H27 0.05 -3.28 2.88; H28 -1.39 -4.21 2.41; C29 1.34 -0.52 2.57; H30 0.73 -1.28 2.03; H31 1.42 0.43 2.00; C32 2.72 -1.05 2.97; H33 3.16 -1.61 2.09; C34 3.69 0.08 3.29; H35 3.36 0.65 4.17; H36 4.70 -0.31 3.49; H37 3.77 0.79 2.44; C38 2.66 -2.08 4.11; H39 2.29 -1.61 5.03; H40 1.99 -2.92 3.86; H41 3.66 -2.48 4.32; Al(s) -1.20 1.05 0.08"}, "run_times": ["a search for a fragment's poses with the learned potential PET-MAD (181 atoms): 2,480 s on 16 vCPUs (Intel Xeon).", "relaxations with a learned potential, and not DFT (181 atoms): 42 s on one shared H100.", "rev-vdW-DF2 relaxation of a slab, 5 runs (140 to 181 atoms): 65 to 1,053 s each on 16 vCPUs (AMD EPYC, Intel Xeon).", "rev-vdW-DF2 single point on a slab, with a search for lower electronic states, 3 runs (140 to 181 atoms): 54 to 766 s each on 16 vCPUs (AMD EPYC, Intel Xeon).", "r²SCAN+rVV10 single point on a slab, with a search for lower electronic states, 2 runs (140 to 181 atoms): 296 to 318 s each on 16 vCPUs (Intel Xeon).", "optB88-vdW single point on a slab, with a search for lower electronic states, 2 runs (140 to 181 atoms): 87 s each on 16 vCPUs (Intel Xeon).", "RPBE single point on a slab, with a search for lower electronic states, 2 runs (140 to 181 atoms): 33 to 39 s each on 16 vCPUs (AMD EPYC).", "rev-vdW-DF2 force constants of an adsorbate by finite differences in the DFT code, 7 runs (181 atoms): 1,044 to 2,390 s each on 16 vCPUs (AMD EPYC, Intel Xeon)."]}